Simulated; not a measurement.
{"formula": "Tl2Mn3O8", "space_group": "C2/m", "property": "altermagnetism and spin splitting", "method": {"name": "r²SCAN+U (U = 1.7 eV on Mn)", "program": "dft", "known_error": "Its classing of a given order agreed with a second analysis for all 137 antiferromagnets in our tests, so it is as sure as the calculated order and structure."}, "notes": ["These values belong to the calculated collinear order, which may well not be the real one, and another order would have others.", "The values leave out spin–orbit coupling.", "The remaining notes are on the crystal's structure and ground state.", "r²SCAN+U can choose the wrong magnetic order, or give one to a crystal that really has none."], "caution": "The crystal's structure or ground state is in some doubt; see the notes after the results.", "values": {"is_altermagnet": false, "largest_spin_moment_within_a_sphere_μB": 3.31}, "structure": {"cell": {"a": 10.849, "b": 6.079, "c": 5.027, "beta": 108.39}, "sites": [["Tl", "4i", 0.2823, 0, 0.8453], ["Mn", "2a", 0, 0, 0], ["Mn", "4h", 0, 0.2514, 0.5], ["O", "4i", 0.0957, 0, 0.3885], ["O", "4i", 0.4075, 0, 0.588], ["O", "8j", 0.1146, 0.2243, 0.8724]], "relaxed_in": "r²SCAN+U (U = 1.7 eV on Mn)", "starting_structure": "a calculated one from the Alexandria database"}, "ground_state": {"method": "r²SCAN+U", "program": "dft", "energy_above_hull_meV_per_atom": 54, "magnetic_order": "antiferromagnetic", "kind_of_order_is_decided_in_this_method": false}, "notes_on_the_results": {"notes": ["In the calculated order, spins are opposed in all of the Mn1–Mn2 pairs at 2.94 Å and in none of the Mn2–Mn2 pairs at 3.02 Å. An element's sites are numbered as they come in the structure. The real crystal's pattern can be another.", "It isn't an altermagnet, since a translation takes one spin's atoms to the other's, which makes the two spins' bands the same at every k-point. None of the orders that were searched is one.", "The remaining notes are on the crystal's structure and ground state.", "Another structure of this formula, one from Alexandria in space group C2/m too, with much the same sites, lies 12 meV per atom below the crystal.", "The crystal comes out as a metal with its U, which suits insulators: a U favours moments, and an order of charges or orbitals that would open a gap can be missed."]}}